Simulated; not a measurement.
{"formula": "Ag2NbF8", "space_group": "C2/m", "property": "relaxed structure and formation energy", "method": {"name": "r²SCAN+rVV10", "program": "dft", "known_error": "On layered crystals in our tests, it missed measured formation enthalpies by 0.08 eV per atom and volumes by 1.9% on average; but in 131 F-rich crystals, r²SCAN+rVV10, mostly without a U, made every volume smaller than the measured one, by 6% on average. Its competing phases and elements may have used any of our builds. Put on one zero, their energies agreed within 0.13 meV per atom in nine of ten, but about one magnetic run in fifty ended in another state."}, "notes": ["A learned potential took the relaxation's first steps, and DFT finished it. No distortion of lower symmetry was looked for, except any that an order of spins or orbitals brings, so the crystal may be unstable against one.", "The hull is built from a list of measured and predicted phases of these elements, in the same method. Most of those were relaxed by a learned potential and then loosely by DFT, which in a few left the potential's cell as it was.", "In our tests the cohesive energies of 22 transition metals missed by 0.4 eV per atom on average, and a compound carries its elements' errors in proportion.", "The states at the Fermi level are averaged over about 0.1 eV.", "A label such as F1 counts that element's sites, in the structure's order.", "The formation energy is relative to fcc Ag, bcc Nb and F₂ molecules.", "Our list of phases has no other structure of this formula, so none was compared.", "Without a U, r²SCAN+rVV10 can turn an insulating oxide or halide with moments into a metal.", "r²SCAN+rVV10 can give a metal moments that are too large, or that the real one lacks, and can choose the wrong order."], "caution": "Some of these results are doubtful; see the notes after them.", "values": {"formation_energy_eV_per_atom": -2.412, "energy_above_hull_meV_per_atom": 41, "cohesive_energy_eV_per_atom": 4.25, "band_gap_eV": 0.0, "states_at_fermi_level_per_eV_per_atom": 0.11, "unenhanced_sommerfeld_coefficient_mJ_per_K2_per_mol_of_atoms": 0.26, "density_g_per_cm3": 4.88, "volume_Å3_per_atom": 14.26, "magnetic_order": "ferromagnetic", "kind_of_order_is_decided_in_this_method": false, "net_moment_μB_per_formula_unit": 1.0, "dimensions_of_bonding": 3, "is_polar": false, "nearest_neighbours_Å": {"Nb–F": 1.9, "Ag–F": 2.22}, "neighbours": {"Ag": "6 F at 2.22 to 2.49 Å [AgF₆ octahedron, uneven bonds, angles 76 to 117°; 2 more F at 2.97 Å]", "Nb": "6 F (2 at 1.90 and 4 at 1.91 Å) [NbF₆ octahedron]", "F1": "1 Nb at 1.90 Å and 1 Ag at 2.33 Å (Nb–F–Ag 148°)", "F2": "3 Ag (1 at 2.22, 1 at 2.25 and 1 at 2.26 Å)", "F3": "1 Nb at 1.91 Å and 1 Ag at 2.49 Å (Nb–F–Ag 143°)"}, "shortest_distances_of_other_pairs_Å": {"Ag–Ag": 3.32, "Ag–Nb": 3.97}, "lowest_mixture_of_other_formulas": [{"formula": "AgNbF6", "space_group": "P4_2/mcm", "share_of_atoms": 0.727, "formation_energy_eV_per_atom": -2.869, "structure_is_from": "the Materials Project"}, {"formula": "AgF2", "space_group": "Pbca", "share_of_atoms": 0.273, "formation_energy_eV_per_atom": -1.343, "structure_is_from": "the Materials Project"}], "energy_above_that_mixture_meV_per_atom": 41}, "structure": {"cell": {"a": 9.526, "b": 7.66, "c": 4.448, "beta": 104.84}, "sites": [["Ag", "4i", 0.3638, 0, 0.6803], ["Nb", "2a", 0, 0, 0], ["F", "4i", 0.1262, 0, 0.7317], ["F", "4i", 0.3923, 0, 0.2004], ["F", "8j", 0.1188, 0.1778, 0.2365]], "relaxed_in": "r²SCAN+rVV10", "before_relaxation": {"source": "a calculated one from the Alexandria database", "space_group": "C2/m", "cell": {"a": 10.295, "b": 7.947, "c": 4.498, "beta": 91.74}, "sites": [["Ag", "4i", 0.3783, 0, 0.7378], ["Nb", "2a", 0, 0, 0], ["F", "4i", 0.1542, 0, 0.7569], ["F", "4i", 0.399, 0, 0.2403], ["F", "8j", 0.0815, 0.1743, 0.2404]]}}, "notes_on_the_results": {"notes": ["Through its 6 F, Ag shares edges with 2 Ag, and corners with 2 Ag (Ag–F–Ag 167°) and 3 Nb. Through its 6 F, Nb shares corners with 6 Ag.", "The magnetic order is undecided, since the lowest states are too close to rank with confidence.", "Its Fermi level lies about 0.5 eV below a gap of about 2.0 eV, with 1 hole between them for every 11 atoms."]}, "run_times": {"relaxation_and_ground_state": ["The learned potential PET-MAD, first guess at the structure, which DFT may not use (11 atoms): 11 s on 4 vCPUs (AMD EPYC).", "r²SCAN+rVV10 single point, 2 runs (11 atoms): 10 s (54 k-points, spin-polarised) and 13 s (196 k-points, light settings) on 4 vCPUs (AMD EPYC).", "r²SCAN+rVV10 single point, 18 runs (spin-polarised, light settings): from 6 s (11 atoms, 175 k-points) to 16 s (22 atoms, 96 k-points) on 16 vCPUs (AMD EPYC), summing to 3.2 min.", "r²SCAN+rVV10 relaxation, 7 runs (spin-polarised): from 16 s (11 atoms, 252 k-points, 3 steps) to 53 s (22 atoms, 108 k-points, 12 steps) on 16 vCPUs (AMD EPYC), summing to 4.0 min.", "r²SCAN+rVV10 single point (22 atoms, 98 k-points, spin-polarised, light settings): 32 s on 16 vCPUs (AMD EPYC).", "r²SCAN+rVV10 single point with band energies, 3 runs (11 atoms, 640 k-points, spin-polarised): from 21 s (bands at 17 k-points) to 27 s (bands at 386 k-points) on 16 vCPUs (AMD EPYC), summing to 72 s.", "Together these used 2.4 vCPU-hours."]}}